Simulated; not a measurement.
{"formula": "Cs2NaTiF6", "space_group": "C2/m", "property": "effective masses", "method": {"name": "r²SCAN+U without spin–orbit coupling or phonons, as the bare bands' conductivity masses, averaged over each edge's carriers at 300 K", "program": "The DFT code and BoltzTraP2 26.3.1"}, "notes": ["A carrier's mass is the harmonic mean over directions.", "The distance to the next band is the least at one k-point, among the states within 0.1 eV of the edge.", "A density-of-states mass is that of one band with both spins which would hold as many carriers.", "The moments are held in their order, which a real crystal may have lost at 300 K. Another order, even of nearly the same energy, can halve or double a heavy mass.", "Values are capped at 50 mₑ. A heavier mass is only rough, and the interpolation's noise can make it far too light.", "These masses can depend strongly on the U, and with the same U two codes differed by a quarter in one of our tests. Real carriers in such a crystal may hop as small polarons, which are left out.", "Coordinates of k are in the reciprocal axes of the conventional cell.", "The remaining notes are on the crystal's structure and ground state.", "In our tests on five chlorides and bromides, the gap in r²SCAN with a U was up to 1.5 eV too narrow. We have tested no fluoride, whose gap may be several eV too narrow.", "r²SCAN+U can choose the wrong magnetic order, or give one to a crystal that really has none.", "A U can give moments to a compound with one d electron that really has none, as it does the metal SrVO₃, and VO₂, whose ions really pair.", "With a U, an order of the d orbitals can distort a crystal far more than it really does."], "caution": "Some of these results are doubtful; see the notes after them.", "values": {"electron_mass_mₑ": "over 50", "electron_masses_by_direction_mₑ": {"along b": 38, "along a": "over 50", "along c": "over 50"}, "electron_density_of_states_mass_mₑ": 14, "effective_density_of_conduction_states_at_300_K_per_cm3": 1.3e+21, "conduction_bottom_at": "zone-boundary point k = (1, 0, 0)", "distance_to_the_next_conduction_band_of_its_spin_eV": 0.0, "distance_to_the_conduction_bottom_of_the_other_spin_eV": 0.65, "hole_mass_mₑ": "over 50", "hole_masses_by_direction_mₑ": {"along a": "over 50", "along b": "over 50", "along c": "over 50"}, "hole_density_of_states_mass_mₑ": 12, "effective_density_of_valence_states_at_300_K_per_cm3": 1.1e+21, "valence_top_at": "zone-boundary point k = (1, 0, 0)", "distance_to_the_next_valence_band_of_its_spin_eV": 0.0, "distance_to_the_valence_top_of_the_other_spin_eV": "over 3"}, "structure": {"cell": {"a": 10.856, "b": 6.289, "c": 15.175, "beta": 90.34}, "sites": [["Cs", "4i", 0.0056, 0, 0.7512], ["Cs", "4i", 0.3302, 0, 0.3966], ["Cs", "4i", 0.3333, 0, 0.0889], ["Na", "2a", 0, 0, 0], ["Na", "4i", 0.3371, 0, 0.6437], ["Ti", "2c", 0, 0, 0.5], ["Ti", "4i", 0.3363, 0, 0.8401], ["F", "4i", 0.1549, 0, 0.5738], ["F", "4i", 0.1825, 0, 0.9142], ["F", "4i", 0.4817, 0, 0.7581], ["F", "8j", 0.0729, 0.2283, 0.4274], ["F", "8j", 0.0912, 0.2681, 0.0889], ["F", "8j", 0.2338, 0.2829, 0.2403]], "relaxed_in": "r²SCAN+U (U = 1.4 eV on Ti)", "starting_structure": "a measured one from the Crystallography Open Database"}, "ground_state": {"method": "r²SCAN+U", "program": "dft", "energy_above_hull_meV_per_atom": 0, "magnetic_order": "ferromagnetic", "kind_of_order_is_decided_in_this_method": false}, "notes_on_the_results": {"notes": ["Electrons, whose edge lies at the zone-boundary point k = (1, 0, 0): 37.8 mₑ along b, 160 along a and 8300 along c, with a harmonic mean of 92. Their density-of-states mass, that of one band with both spins which would hold as many carriers as all their valleys do, is 13.6 mₑ. At the edge's own wavevector, the next band of its spin lies 0.06 eV higher. Among the states within 0.1 eV of the edge, that vertical distance falls to zero. The other spin's edge lies about 0.65 eV higher.", "Holes, whose edge lies at the zone-boundary point k = (1, 0, 0): 58 mₑ along a, 78 along b and 6700 along c, with a harmonic mean of 99. Their density-of-states mass, that of one band with both spins which would hold as many carriers as all their valleys do, is 12.1 mₑ. At the edge's own wavevector, the next band of its spin lies 0.03 eV lower. Among the states within 0.1 eV of the edge, that vertical distance falls to zero. The other spin's edge lies about 4.49 eV lower.", "The remaining notes are on the crystal's structure and ground state.", "The crystal's relaxation began in space group P-3m1 with 30 atoms in the primitive cell, and didn't keep that symmetry.", "The magnetic order is undecided, since the lowest states are too close to rank with confidence."], "on_the_method": {"known_error": "We have no test on magnets or on bands as narrow as its electrons' and holes', whose masses depend strongly on the functional and the U, and whose real carriers often hop as small polarons."}}, "run_times": {"this_property": ["r²SCAN+U single point with band energies, 4 runs (30 atoms, 72 k-points, spin-polarised): from 32 s (bands at 39 k-points) to 2.8 min (bands at 320 k-points) on 16 vCPUs (AMD EPYC), summing to 6.8 min.", "BoltzTraP2, band interpolation and Boltzmann transport (30 atoms, 9 bands, 39 irreducible k-points): 3 s on 4 vCPUs (AMD EPYC).", "Together these used 1.8 vCPU-hours."]}}